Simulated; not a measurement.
{"series": "on hydroxylated monoclinic HfO₂(-111), with 2.3 terminal OH and 2.3 bridging OH per nm²: a precursor of Si binds at O–H and loses H as H₂", "what_changes": "the rest of the precursor", "about": "These values are gathered from the members' own records, and the series may have further members that aren't given here. A pair of members is compared in the methods that have both. The methods disagree on it if two put it in opposite orders, each by more than any stated margin, and it's otherwise too close to tell if one is within that margin. Signs are counted likewise. A percentage is null where the mean size is within the margin. Agreement between methods doesn't show that they're right.", "quantities": [{"quantity": "the barrier from the lowest earlier minimum on the surface to the saddle, in eV", "methods_and_checks": ["Plane-wave PAW DFT on slabs in VASP 6.6.1, with no zero-point terms. A learned potential proposed the structures, r²SCAN+rVV10 converged them, and any other method is a single point on those. This sort of step missed our check against measurements. Against 4 measured apparent activation energies, of silanes with silica's OH and of water with Al–CH₃, with zero-point terms added, r²SCAN+rVV10 was off by 0.27 eV on average (31% of their mean size), and too low in 2. On the same structures the error was 0.26 eV (30%) in HSE06-D3(BJ), 0.28 eV (33%) in rev-vdW-DF2, 0.48 eV (56%) in RPBE. Of 5 differences over 0.3 eV between those cases, r²SCAN+rVV10 had the right sign in 3, and was off by 0.45 eV (55%) on average. One reference was measured in supercritical CO₂, and one is our slope through two measured rates. No barrier of a metal precursor, or on a nitride, was checked. As a rough test of energies, one molecule's ligand exchanges in r²SCAN+rVV10 released this share of a whole cycle's measured heat, which includes the film's condensation: 72% for Al₂O₃. These checks, and any counts of repeated searches, are from calculations in our DFT code, another code. On our DFT code's structures for 81 cases, VASP's barriers and energies differed from that code's by a mean 0.016 eV in r²SCAN+rVV10 (1.4% of their mean size), by 0.009 eV or less in HSE06-D3(BJ) and RPBE (under 1%), and by 0.031 eV in rev-vdW-DF2 (3%). In the 38 quickest of 64 cases that were repeated whole, r²SCAN+rVV10's values differed by a median 0.013 eV (1%). But three of those searches ended with another path or site, and had values up to fourfold, or 1.5 eV, apart. RPBE has no dispersion term, so can put a state that dispersion binds, as it does a large adsorbed molecule, far too high. The methods' agreement is therefore also counted without it."], "members": [{"member": "SiH₂Me₂", "note": "Its own record lists a doubt.", "r²SCAN+rVV10": 0.79, "HSE06-D3(BJ)": 0.9, "rev-vdW-DF2": 0.82, "RPBE": 1.17}, {"member": "SiH₃Me", "r²SCAN+rVV10": 0.76, "HSE06-D3(BJ)": 0.79, "rev-vdW-DF2": 0.75, "RPBE": 0.79}, {"member": "SiH₄", "note": "Its own record lists a doubt. Its saddle is very loose, or another motion's.", "r²SCAN+rVV10": 0.58, "HSE06-D3(BJ)": 0.6, "rev-vdW-DF2": 0.58, "RPBE": 0.6}], "agreement": {"margin": 0.03, "all methods but RPBE": {"on_each_member's_sign": {"agree": 3, "disagree": 0}, "on_each_pair's_order": {"agree": 2, "disagree": 0, "too_close_to_tell": 1}}, "all methods": {"on_each_member's_sign": {"agree": 3, "disagree": 0}, "on_each_pair's_order": {"agree": 2, "disagree": 0, "too_close_to_tell": 1}}, "HSE06-D3(BJ) against r²SCAN+rVV10": {"on_each_member's_sign": {"agree": 3, "disagree": 0}, "on_each_pair's_order": {"agree": 2, "disagree": 0, "too_close_to_tell": 1}, "mean_difference": 0.0533, "mean_absolute_difference_as_percent_of_the_mean_size": 7.5, "mean_absolute_difference_in_changes_between_members_as_percent_of_their_mean_size": 42.9}, "rev-vdW-DF2 against r²SCAN+rVV10": {"on_each_member's_sign": {"agree": 3, "disagree": 0}, "on_each_pair's_order": {"agree": 2, "disagree": 0, "too_close_to_tell": 1}, "mean_difference": 0.00667, "mean_absolute_difference_as_percent_of_the_mean_size": 1.9, "mean_absolute_difference_in_changes_between_members_as_percent_of_their_mean_size": 19.0}, "RPBE against r²SCAN+rVV10": {"on_each_member's_sign": {"agree": 3, "disagree": 0}, "on_each_pair's_order": {"agree": 2, "disagree": 0, "too_close_to_tell": 1}, "mean_difference": 0.143, "mean_absolute_difference_as_percent_of_the_mean_size": 20.2, "mean_absolute_difference_in_changes_between_members_as_percent_of_their_mean_size": 171.4}}}, {"quantity": "the largest rise on the whole way from the reactants to the products, any desorption included, in eV", "methods_and_checks": ["Plane-wave PAW DFT on slabs in VASP 6.6.1, with no zero-point terms. A learned potential proposed the structures, r²SCAN+rVV10 converged them, and any other method is a single point on those. This sort of step missed our check against measurements. Against 4 measured apparent activation energies, of silanes with silica's OH and of water with Al–CH₃, with zero-point terms added, r²SCAN+rVV10 was off by 0.27 eV on average (31% of their mean size), and too low in 2. On the same structures the error was 0.26 eV (30%) in HSE06-D3(BJ), 0.28 eV (33%) in rev-vdW-DF2, 0.48 eV (56%) in RPBE. Of 5 differences over 0.3 eV between those cases, r²SCAN+rVV10 had the right sign in 3, and was off by 0.45 eV (55%) on average. One reference was measured in supercritical CO₂, and one is our slope through two measured rates. No barrier of a metal precursor, or on a nitride, was checked. As a rough test of energies, one molecule's ligand exchanges in r²SCAN+rVV10 released this share of a whole cycle's measured heat, which includes the film's condensation: 72% for Al₂O₃. These checks, and any counts of repeated searches, are from calculations in our DFT code, another code. On our DFT code's structures for 81 cases, VASP's barriers and energies differed from that code's by a mean 0.016 eV in r²SCAN+rVV10 (1.4% of their mean size), by 0.009 eV or less in HSE06-D3(BJ) and RPBE (under 1%), and by 0.031 eV in rev-vdW-DF2 (3%). In the 38 quickest of 64 cases that were repeated whole, r²SCAN+rVV10's values differed by a median 0.013 eV (1%). But three of those searches ended with another path or site, and had values up to fourfold, or 1.5 eV, apart. RPBE has no dispersion term, so can put a state that dispersion binds, as it does a large adsorbed molecule, far too high. The methods' agreement is therefore also counted without it."], "members": [{"member": "SiH₂Me₂", "note": "Its own record lists a doubt.", "r²SCAN+rVV10": 0.79, "HSE06-D3(BJ)": 0.9, "rev-vdW-DF2": 0.82, "RPBE": 1.38}, {"member": "SiH₃Me", "r²SCAN+rVV10": 0.76, "HSE06-D3(BJ)": 0.79, "rev-vdW-DF2": 0.75, "RPBE": 1.0}, {"member": "SiH₄", "note": "Its own record lists a doubt. Its saddle is very loose, or another motion's.", "r²SCAN+rVV10": 0.58, "HSE06-D3(BJ)": 0.6, "rev-vdW-DF2": 0.58, "RPBE": 1.16}], "agreement": {"margin": 0.03, "all methods but RPBE": {"on_each_member's_sign": {"agree": 3, "disagree": 0}, "on_each_pair's_order": {"agree": 2, "disagree": 0, "too_close_to_tell": 1}}, "all methods": {"on_each_member's_sign": {"agree": 3, "disagree": 0}, "on_each_pair's_order": {"agree": 1, "disagree": 1, "too_close_to_tell": 1}}, "HSE06-D3(BJ) against r²SCAN+rVV10": {"on_each_member's_sign": {"agree": 3, "disagree": 0}, "on_each_pair's_order": {"agree": 2, "disagree": 0, "too_close_to_tell": 1}, "mean_difference": 0.0533, "mean_absolute_difference_as_percent_of_the_mean_size": 7.5, "mean_absolute_difference_in_changes_between_members_as_percent_of_their_mean_size": 42.9}, "rev-vdW-DF2 against r²SCAN+rVV10": {"on_each_member's_sign": {"agree": 3, "disagree": 0}, "on_each_pair's_order": {"agree": 2, "disagree": 0, "too_close_to_tell": 1}, "mean_difference": 0.00667, "mean_absolute_difference_as_percent_of_the_mean_size": 1.9, "mean_absolute_difference_in_changes_between_members_as_percent_of_their_mean_size": 19.0}, "RPBE against r²SCAN+rVV10": {"on_each_member's_sign": {"agree": 3, "disagree": 0}, "on_each_pair's_order": {"agree": 1, "disagree": 1, "too_close_to_tell": 1}, "mean_difference": 0.47, "mean_absolute_difference_as_percent_of_the_mean_size": 66.2, "mean_absolute_difference_in_changes_between_members_as_percent_of_their_mean_size": 166.7}}}, {"quantity": "the saddle's energy from the gas, in eV", "methods_and_checks": ["Plane-wave PAW DFT on slabs in VASP 6.6.1, with no zero-point terms. A learned potential proposed the structures, r²SCAN+rVV10 converged them, and any other method is a single point on those. This sort of step missed our check against measurements. Against 4 measured apparent activation energies, of silanes with silica's OH and of water with Al–CH₃, with zero-point terms added, r²SCAN+rVV10 was off by 0.27 eV on average (31% of their mean size), and too low in 2. On the same structures the error was 0.26 eV (30%) in HSE06-D3(BJ), 0.28 eV (33%) in rev-vdW-DF2, 0.48 eV (56%) in RPBE. Of 5 differences over 0.3 eV between those cases, r²SCAN+rVV10 had the right sign in 3, and was off by 0.45 eV (55%) on average. One reference was measured in supercritical CO₂, and one is our slope through two measured rates. No barrier of a metal precursor, or on a nitride, was checked. As a rough test of energies, one molecule's ligand exchanges in r²SCAN+rVV10 released this share of a whole cycle's measured heat, which includes the film's condensation: 72% for Al₂O₃. These checks, and any counts of repeated searches, are from calculations in our DFT code, another code. On our DFT code's structures for 81 cases, VASP's barriers and energies differed from that code's by a mean 0.016 eV in r²SCAN+rVV10 (1.4% of their mean size), by 0.009 eV or less in HSE06-D3(BJ) and RPBE (under 1%), and by 0.031 eV in rev-vdW-DF2 (3%). In the 38 quickest of 64 cases that were repeated whole, r²SCAN+rVV10's values differed by a median 0.013 eV (1%). But three of those searches ended with another path or site, and had values up to fourfold, or 1.5 eV, apart. RPBE has no dispersion term, so can put a state that dispersion binds, as it does a large adsorbed molecule, far too high. The methods' agreement is therefore also counted without it."], "members": [{"member": "SiH₂Me₂", "note": "Its own record lists a doubt.", "r²SCAN+rVV10": 0.04, "HSE06-D3(BJ)": 0.05, "rev-vdW-DF2": 0.19, "RPBE": 1.38}, {"member": "SiH₃Me", "r²SCAN+rVV10": 0.12, "HSE06-D3(BJ)": 0.09, "rev-vdW-DF2": 0.23, "RPBE": 1.0}, {"member": "SiH₄", "note": "Its own record lists a doubt. Its saddle is very loose, or another motion's.", "r²SCAN+rVV10": 0.01, "HSE06-D3(BJ)": -0.12, "rev-vdW-DF2": 0.25, "RPBE": 1.16}], "agreement": {"margin": 0.03, "all methods but RPBE": {"on_each_member's_sign": {"agree": 2, "disagree": 1}, "on_each_pair's_order": {"agree": 1, "disagree": 1, "too_close_to_tell": 1}}, "all methods": {"on_each_member's_sign": {"agree": 2, "disagree": 1}, "on_each_pair's_order": {"agree": 0, "disagree": 3}}, "HSE06-D3(BJ) against r²SCAN+rVV10": {"on_each_member's_sign": {"agree": 2, "disagree": 0, "too_close_to_tell": 1}, "on_each_pair's_order": {"agree": 2, "disagree": 0, "too_close_to_tell": 1}, "mean_difference": -0.05, "mean_absolute_difference_as_percent_of_the_mean_size": 100.0, "mean_absolute_difference_in_changes_between_members_as_percent_of_their_mean_size": 127.3}, "rev-vdW-DF2 against r²SCAN+rVV10": {"on_each_member's_sign": {"agree": 2, "disagree": 0, "too_close_to_tell": 1}, "on_each_pair's_order": {"agree": 1, "disagree": 0, "too_close_to_tell": 2}, "mean_difference": 0.167, "mean_absolute_difference_as_percent_of_the_mean_size": 294.1, "mean_absolute_difference_in_changes_between_members_as_percent_of_their_mean_size": 118.2}, "RPBE against r²SCAN+rVV10": {"on_each_member's_sign": {"agree": 2, "disagree": 0, "too_close_to_tell": 1}, "on_each_pair's_order": {"agree": 0, "disagree": 2, "too_close_to_tell": 1}, "mean_difference": 1.12, "mean_absolute_difference_as_percent_of_the_mean_size": 1982.4, "mean_absolute_difference_in_changes_between_members_as_percent_of_their_mean_size": 418.2}}}, {"quantity": "the adsorption energy, in eV", "methods_and_checks": ["Plane-wave PAW DFT on slabs in VASP 6.6.1, with no zero-point terms. A learned potential proposed the structures, r²SCAN+rVV10 converged them, and any other method is a single point on those. This sort of step missed our check against measurements. Against 4 measured apparent activation energies, of silanes with silica's OH and of water with Al–CH₃, with zero-point terms added, r²SCAN+rVV10 was off by 0.27 eV on average (31% of their mean size), and too low in 2. On the same structures the error was 0.26 eV (30%) in HSE06-D3(BJ), 0.28 eV (33%) in rev-vdW-DF2, 0.48 eV (56%) in RPBE. Of 5 differences over 0.3 eV between those cases, r²SCAN+rVV10 had the right sign in 3, and was off by 0.45 eV (55%) on average. One reference was measured in supercritical CO₂, and one is our slope through two measured rates. No barrier of a metal precursor, or on a nitride, was checked. As a rough test of energies, one molecule's ligand exchanges in r²SCAN+rVV10 released this share of a whole cycle's measured heat, which includes the film's condensation: 72% for Al₂O₃. These checks, and any counts of repeated searches, are from calculations in our DFT code, another code. On our DFT code's structures for 81 cases, VASP's barriers and energies differed from that code's by a mean 0.016 eV in r²SCAN+rVV10 (1.4% of their mean size), by 0.009 eV or less in HSE06-D3(BJ) and RPBE (under 1%), and by 0.031 eV in rev-vdW-DF2 (3%). In the 38 quickest of 64 cases that were repeated whole, r²SCAN+rVV10's values differed by a median 0.013 eV (1%). But three of those searches ended with another path or site, and had values up to fourfold, or 1.5 eV, apart. RPBE has no dispersion term, so can put a state that dispersion binds, as it does a large adsorbed molecule, far too high. The methods' agreement is therefore also counted without it."], "members": [{"member": "SiH₂Me₂", "note": "Its own record lists a doubt.", "r²SCAN+rVV10": -0.74, "HSE06-D3(BJ)": -0.85, "rev-vdW-DF2": -0.64, "RPBE": 0.21}, {"member": "SiH₃Me", "r²SCAN+rVV10": -0.64, "HSE06-D3(BJ)": -0.7, "rev-vdW-DF2": -0.53, "RPBE": 0.22}, {"member": "SiH₄", "note": "Its own record lists a doubt.", "r²SCAN+rVV10": -0.57, "HSE06-D3(BJ)": -0.73, "rev-vdW-DF2": -0.33, "RPBE": 0.56}], "agreement": {"margin": 0.03, "all methods but RPBE": {"on_each_member's_sign": {"agree": 3, "disagree": 0}, "on_each_pair's_order": {"agree": 2, "disagree": 0, "too_close_to_tell": 1}}, "all methods": {"on_each_member's_sign": {"agree": 0, "disagree": 3}, "on_each_pair's_order": {"agree": 1, "disagree": 0, "too_close_to_tell": 2}}, "HSE06-D3(BJ) against r²SCAN+rVV10": {"on_each_member's_sign": {"agree": 3, "disagree": 0}, "on_each_pair's_order": {"agree": 2, "disagree": 0, "too_close_to_tell": 1}, "mean_difference": -0.11, "mean_absolute_difference_as_percent_of_the_mean_size": 16.9, "mean_absolute_difference_in_changes_between_members_as_percent_of_their_mean_size": 58.8}, "rev-vdW-DF2 against r²SCAN+rVV10": {"on_each_member's_sign": {"agree": 3, "disagree": 0}, "on_each_pair's_order": {"agree": 3, "disagree": 0}, "mean_difference": 0.15, "mean_absolute_difference_as_percent_of_the_mean_size": 23.1, "mean_absolute_difference_in_changes_between_members_as_percent_of_their_mean_size": 82.4}, "RPBE against r²SCAN+rVV10": {"on_each_member's_sign": {"agree": 0, "disagree": 3}, "on_each_pair's_order": {"agree": 2, "disagree": 0, "too_close_to_tell": 1}, "mean_difference": 0.98, "mean_absolute_difference_as_percent_of_the_mean_size": 150.8, "mean_absolute_difference_in_changes_between_members_as_percent_of_their_mean_size": 158.8}}}, {"quantity": "the reaction energy, in eV", "methods_and_checks": ["Plane-wave PAW DFT on slabs in VASP 6.6.1, with no zero-point terms. A learned potential proposed the structures, r²SCAN+rVV10 converged them, and any other method is a single point on those. This sort of step missed our check against measurements. Against 4 measured apparent activation energies, of silanes with silica's OH and of water with Al–CH₃, with zero-point terms added, r²SCAN+rVV10 was off by 0.27 eV on average (31% of their mean size), and too low in 2. On the same structures the error was 0.26 eV (30%) in HSE06-D3(BJ), 0.28 eV (33%) in rev-vdW-DF2, 0.48 eV (56%) in RPBE. Of 5 differences over 0.3 eV between those cases, r²SCAN+rVV10 had the right sign in 3, and was off by 0.45 eV (55%) on average. One reference was measured in supercritical CO₂, and one is our slope through two measured rates. No barrier of a metal precursor, or on a nitride, was checked. As a rough test of energies, one molecule's ligand exchanges in r²SCAN+rVV10 released this share of a whole cycle's measured heat, which includes the film's condensation: 72% for Al₂O₃. These checks, and any counts of repeated searches, are from calculations in our DFT code, another code. On our DFT code's structures for 81 cases, VASP's barriers and energies differed from that code's by a mean 0.016 eV in r²SCAN+rVV10 (1.4% of their mean size), by 0.009 eV or less in HSE06-D3(BJ) and RPBE (under 1%), and by 0.031 eV in rev-vdW-DF2 (3%). In the 38 quickest of 64 cases that were repeated whole, r²SCAN+rVV10's values differed by a median 0.013 eV (1%). But three of those searches ended with another path or site, and had values up to fourfold, or 1.5 eV, apart. RPBE has no dispersion term, so can put a state that dispersion binds, as it does a large adsorbed molecule, far too high. The methods' agreement is therefore also counted without it."], "members": [{"member": "SiH₂Me₂", "note": "Its own record lists a doubt.", "r²SCAN+rVV10": -1.47, "HSE06-D3(BJ)": -1.48, "rev-vdW-DF2": -1.35, "RPBE": -0.65}, {"member": "SiH₃Me", "note": "In RPBE another of its products lies lower.", "r²SCAN+rVV10": -1.39, "HSE06-D3(BJ)": -1.49, "rev-vdW-DF2": -1.14, "RPBE": -0.3}, {"member": "SiH₄", "note": "Its own record lists a doubt. In rev-vdW-DF2 and RPBE another of its products lies lower.", "r²SCAN+rVV10": -1.22, "HSE06-D3(BJ)": -1.3, "rev-vdW-DF2": -0.96, "RPBE": -0.23}], "agreement": {"margin": 0.03, "all methods but RPBE": {"on_each_member's_sign": {"agree": 3, "disagree": 0}, "on_each_pair's_order": {"agree": 2, "disagree": 0, "too_close_to_tell": 1}}, "all methods": {"on_each_member's_sign": {"agree": 3, "disagree": 0}, "on_each_pair's_order": {"agree": 2, "disagree": 0, "too_close_to_tell": 1}}, "HSE06-D3(BJ) against r²SCAN+rVV10": {"on_each_member's_sign": {"agree": 3, "disagree": 0}, "on_each_pair's_order": {"agree": 2, "disagree": 0, "too_close_to_tell": 1}, "mean_difference": -0.0633, "mean_absolute_difference_as_percent_of_the_mean_size": 4.7, "mean_absolute_difference_in_changes_between_members_as_percent_of_their_mean_size": 36.0}, "rev-vdW-DF2 against r²SCAN+rVV10": {"on_each_member's_sign": {"agree": 3, "disagree": 0}, "on_each_pair's_order": {"agree": 3, "disagree": 0}, "mean_difference": 0.21, "mean_absolute_difference_as_percent_of_the_mean_size": 15.4, "mean_absolute_difference_in_changes_between_members_as_percent_of_their_mean_size": 56.0}, "RPBE against r²SCAN+rVV10": {"on_each_member's_sign": {"agree": 3, "disagree": 0}, "on_each_pair's_order": {"agree": 3, "disagree": 0}, "mean_difference": 0.967, "mean_absolute_difference_as_percent_of_the_mean_size": 71.1, "mean_absolute_difference_in_changes_between_members_as_percent_of_their_mean_size": 108.0}}}]}